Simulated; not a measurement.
{"formula": "Mg3BiN", "space_group": "Pm-3m", "property": "spin–orbit splittings at the band edges", "method": {"name": "r²SCAN with spin–orbit coupling", "program": "dft", "known_error": "In our tests on 11 semiconductors with no atom heavier than tellurium, r²SCAN's split-off energies were typically 5% under the measured ones (in Carrier and Wei, arXiv:cond-mat/0403409), while its gaps are usually too narrow, and its spin splittings have had only one test against measurement (Sakano et al., arXiv:1205.3005)."}, "notes": ["The bands, and so the gap, were made self-consistent with spin–orbit coupling, with no atom moved.", "The crystal has an inversion, which with time reversal keeps every level twofold, so no band's spins are split.", "The remaining notes are on the crystal's structure and ground state.", "Without spin–orbit coupling, the gap in r²SCAN of a compound of Pb, Bi or Po can be far wider than the real one, as it is in PbTe and Bi₂Te₃.", "With spin–orbit coupling a gap in r²SCAN is usually too narrow, so it needn't be nearer the real one than the gap without."], "structure": {"cell": {"a": 4.396}, "sites": [["Mg", "3c", 0, 0.5, 0.5], ["Bi", "1a", 0, 0, 0], ["N", "1b", 0.5, 0.5, 0.5]], "relaxed_in": "r²SCAN", "starting_structure": "a calculated one from the Open Quantum Materials Database"}, "values": {"r²SCAN_gap_without_the_coupling_eV": 1.12, "r²SCAN_gap_with_the_coupling_eV": 0.71, "valence_top_at": "Γ", "conduction_bottom_at": "M", "valence_split_off_energy_eV": 1.42, "valence_spin_splitting_meV": 0, "valence_spin_splitting_coefficient_α_eV_Å": 0, "conduction_spin_splitting_meV": 0, "conduction_spin_splitting_coefficient_α_eV_Å": 0}, "ground_state": {"method": "r²SCAN", "program": "dft", "energy_above_hull_meV_per_atom": 0, "magnetic_order": "none"}, "notes_on_the_results": {"notes": ["Without the coupling, the valence edge at Γ is a threefold level. With it, the edge there is fourfold, counting spins, and a twofold level lies 1.42 eV lower, which is the split-off energy.", "Without the coupling, the conduction edge isn't a threefold level that lies clear of the other bands, so it gets no split-off energy."]}, "run_times": {"this_property": ["r²SCAN+SOC single point with band energies (5 atoms, 108 k-points, with a search for the band edges over many further k-points): 4 s on 16 vCPUs (AMD EPYC)."]}}